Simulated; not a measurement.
{"formula": "In4As3P", "space_group": "P-43m", "property": "point defect", "of": {"defect": "As vacancy"}, "method": {"name": "HSE06 supercell at one k-point, with the atoms relaxed from where r²SCAN+rVV10 left them after a search in PBEsol, and corrected for its size, with r²SCAN+rVV10's changes of energy in a larger supercell of 96 atoms", "program": "VASP 6.6.1, with our DFT code for the band gap and the permittivities, our DFT code for the step to the valence-band top, and pydefect 0.10.1 for the correction", "known_error": "Seven anion vacancies' levels were 0.5 eV from measured ones on average; those tests had no larger supercell and no relaxation in the hybrid. Any check of this hybrid's levels against measurement, here or in the notes, used r²SCAN's step from the supercell's highest filled level to the valence-band top. None was repeated with the hybrid's own step, which is used here. That step is calculated in our DFT code, and is taken to be the same in VASP."}, "notes": ["Charges from +3 to −3 were calculated, in a supercell of 48 atoms whose images lie 10.4 Å apart. There, at one mean-value k-point, away from Γ, VASP relaxed 19 defect structures with PBEsol, and then, with r²SCAN+rVV10, the best at each charge that the defect held. A relaxation stops, often at its first step in the second functional, once it is predicted to gain under 4 meV more in the first or 8 meV in the second, and that gain is counted. One that runs out of steps may have up to 50 meV left. The size correction (after Kumagai and Oba) uses a static permittivity of 13.9, from our DFT code's perturbation theory with r²SCAN. That functional gives this crystal a direct gap of only 0.37 eV, so the permittivity is a rough one, from a coarse k-mesh that avoids the points of high symmetry.", "A shallow level's depth isn't the hybrid's own, since the model takes its mass and permittivity from the study in r²SCAN."], "caution": "Some of these results are doubtful; see the notes after them.", "structure": {"cell": {"a": 6.032}, "sites": [["In", "4e", 0.246, 0.246, 0.246], ["As", "3c", 0, 0.5, 0.5], ["P", "1a", 0, 0, 0]], "relaxed_in": "r²SCAN+rVV10", "starting_structure": "an ordered model of a disordered alloy, made by putting other elements into a structure from the Materials Project or the Crystallography Open Database and relaxing it with the learned potential PET-OMat"}, "values": {"host_band_gap_eV": 0.65, "stable_charges": [3, 1, 0], "transition_levels": [{"charges": "+3/+1", "above_valence_band_eV": 0.1, "below_conduction_band_eV": 0.56}, {"charges": "+1/0", "above_valence_band_eV": 0.65, "below_conduction_band_eV": 0.0, "kind": "shallow donor"}]}, "ground_state": {"method": "r²SCAN+rVV10", "program": "our DFT code", "energy_above_hull_meV_per_atom": 3, "magnetic_order": "none"}, "notes_on_the_results": {"notes": ["VASP then relaxed the perfect cell and seven of the defect's structures in HSE06, on the same lattice but without dispersion forces. The perfect cell's atoms hardly moved. The valence-band top is the perfect cell's highest level, moved by HSE06's own step from its k-point to the true top, and the gap of 0.7 eV is HSE06's by our DFT code. The step from the perfect cell's highest filled level to the valence-band top is 0.62 eV, by two HSE06 runs in our DFT code on r²SCAN+rVV10's structures: the perfect supercell at its one k-point, and the crystal's own cell on a k-mesh. Having only one k-point shifts that level, usually downwards through the exact exchange, and counting the step from it cancels that error.", "With r²SCAN+rVV10, VASP also relaxed the states that are stable or nearly so in a larger supercell, of 96 atoms whose images lie 14.8 Å apart, and corrected them likewise. That changed their energies by −0.06 eV at +3, −0.11 eV at +2, −0.11 eV at +1, −0.19 eV at 0 and −0.14 eV at −1. HSE06 wasn't run in that cell, and its energies at those charges are given the same changes.", "As the Fermi level rises through the gap, the defect's charge goes from +3 to +1, then 0. (+3/+1) lies 0.10 eV above the valence-band top and 0.56 eV below the conduction-band bottom. It takes more than one electron at once (negative U), and there the charge +2 lies 0.25 eV higher. (+1/0) is shallow: no deeper state of its electron was found, and a hydrogen-like model with a calculated band mass of 0.056 free-electron masses binds it by under 0.01 eV. No negative state was found to be stable in the gap (though the crossing (+1/−1) lies only 0.05 eV inside the conduction band).", "Counting from the valence-band top, the study from r²SCAN+rVV10's energies, in the same gap, has (+1/−1) at 0.57 eV.", "At a charge of +3, its 4 nearest In (at first 2.63 Å away) move about 0.55 Å outwards. At a charge of +1, its 4 nearest In (at first 2.63 Å away) move by up to 0.5 Å outwards and 0.5 Å inwards.", "At a charge of −1 it can rearrange, but the best such structure that was found misses being stable by 0.10 eV where it comes nearest: its 4 nearest In (at first 2.63 Å away) move about 0.4 Å inwards.", "The defect's own relaxation in HSE06 gained 0.01 eV at +3, 0.02 eV at +2, 0.01 eV at +1, 0.01 eV at 0, 0.00 eV at −1, 0.01 eV at −2 and 0.01 eV at −3.", "The following capture's numbers are only for information, and aren't settled, since one of its two states isn't counted as stable. At a charge of +2 the defect can capture a hole from the valence-band top, which frees 0.35 eV. The atoms then move, by 7.4 amu^½ Å in mass-weighted distance, and give 0.55 eV to phonons, which is more than that, so it gives off no light. Of that relaxation, 0.04 eV is the correction for the cell's size, mostly for the ions' polarisation beyond it. The motion and its forces are only those within the cell. By the forces that set off that motion, the phonons' mean energy is 12 meV, and so the Huang–Rhys factor is 46. The two states' parabolas cross 0.02 eV up, which is the classical barrier to capture without light. Any error in HSE06's gap passes into these energies. This capture is at the level (+3/+2), 0.35 eV above the valence-band top and 0.31 eV below the conduction-band bottom. That isn't among the levels above, since the state at a charge of +2 misses being stable by 0.25 eV where it comes nearest. In that state, with one unpaired electron and 38% of the atoms' spin on two In, its 4 nearest In (at first 2.63 Å away) move by 0.1 to 0.3 Å outwards.", "That near the valence-band top, and at so high a charge, (+3/+1) may not lie in the gap at all, given the error of the correction for the cell's size.", "With so narrow a gap in r²SCAN the bands are far from parabolic, so the band mass is rough, and so is a shallow level's depth.", "Another form of this crystal is 1 meV per atom lower, so this one may be unstable to a distortion that this supercell can't hold.", "The remaining notes are on the crystal's structure and ground state.", "In r²SCAN+rVV10, a gap as narrow as this crystal's is often half the real one, or less."]}, "run_times": {"this_property": ["Our DFT code, r²SCAN single point, 2 runs (8 atoms): 6 s (54 k-points) and 9 s (256 k-points) on 4 vCPUs (AMD EPYC).", "Our DFT code, r²SCAN single point with band energies, 4 runs (8 atoms, 5×5×5 k-mesh): from 6 s (bands at 2 k-points) to 11 s (bands at 4 k-points) on 4 vCPUs (AMD EPYC), summing to 37 s.", "Our DFT code, HSE06 single point with band energies (8 atoms, 5×5×5 k-mesh, bands at 2 k-points): 53 s on 16 vCPUs (AMD EPYC).", "Our DFT code, r²SCAN DFPT permittivity and Born charges with their ground state (8 atoms, 54 k-points): 2.2 min on 4 vCPUs (AMD EPYC).", "Our DFT code, r²SCAN DFPT Γ-point phonons with their ground state (8 atoms, 54 k-points): 11 min on 4 vCPUs (AMD EPYC).", "pydefect, finite-size charge corrections, 34 runs: 1 to 3 s each on 4 vCPUs (AMD EPYC), summing to 69 s.", "Our DFT code, HSE06 single point of the perfect supercell for the step to the valence-band top (48 atoms, 1 k-point): 12 s on 16 vCPUs (Intel Xeon).", "Our DFT code, HSE06 single point with band edges for the step to the valence-band top (8 atoms, 64 k-points): 10 s on 16 vCPUs (Intel Xeon).", "Its runs, timed or not, include those on the perfect crystal, and the semilocal search for the defect's structures."]}}